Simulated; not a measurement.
{"material": "VB on GaAs(001)", "family": "metallic compounds on III–V and II–VI semiconductors", "design": {"semiconductor": "GaAs", "face": "(001)", "contact": "VB"}, "name": "VB on GaAs(001)", "semiconductor": "GaAs", "semiconductor_face": "(001)", "contact": "VB", "contact_structure": "relaxed from COD 2107291", "contact_space_group": "Cmcm", "spin": "none, so any magnetic order is left out", "terminating_element": null, "segregated_element": null, "method": "Periodic cells of alternating semiconductor and contact, each with two interfaces and its own orientation of the contact, which takes the strain. The learned potential PET-MAD chose each cell's endings and arrangement. Our DFT code then relaxed all but the semiconductor's middle in r²SCAN (PAW, 480 eV). A barrier joins r²SCAN's Fermi level to the bulk's HSE06 band edges through the electrostatic potential in that middle, with spin–orbit coupling in the valence edge. It and the interface energy are means of the cell's two interfaces. The interface energy is against the bulk semiconductor and the strained contact, whose strain energy is the learned potential's, at the chemical potentials given, which are in the middle of any range that is left free, and against the pure element for any added atoms. That with no reservoir has each cell at the potentials that favour it least, of those that the two crystals allow. A relaxation has settled once its forces are under 0.12 eV/Å and the next step promises under 0.03 eV, or once they are under 0.35 eV/Å and two steps have gained under 0.03 eV.", "check_against_measurements": {"summary": "This method failed its comparison with measurements on such contacts. Against 47 published barriers of cleanly laid contacts on III–V crystals, nearly all pure metals and two on an antimony-covered face, it was 0.30 eV off (root mean square), and 0.19 eV too low on average. The difference between two contacts on one crystal was 0.22 eV off, which is worse than the 0.17 eV of predicting none, though the difference between two semiconductors under one metal did beat that. These compounds, the ordered alloys and interface energies are unchecked. So these values are this method's, and aren't known to be a real contact's.", "properties": {}}, "notes": ["with one cell, the barrier is that of the arrangement found, and another search could give a different one", "arsenic's chemical potential is against its layers as r²SCAN relaxed them, which lie much further apart than in grey arsenic", "every interface is clean and at 0 K; the search lets the outer 3 to 4 Å of each crystal mix, which for a reactive metal can take up most or all of the contact, as that may be only 11 Å thick", "the search is short and can miss the lowest arrangement, and the barriers have no image lowering or band bending", "the k-mesh is shifted to leave out the zone's centre, so states at a band's very edge aren't sampled; a negative barrier means that the Fermi level lies in the band, and its size is rough", "VASP supplied the band edges' small steps from the k-mesh to the true extrema, and the spin–orbit shift"], "caution": "Some of these results are doubtful; see the notes after them.", "electron_barrier_eV": 0.65, "hole_barrier_eV": 0.58, "hse06_band_gap_eV": 1.23, "interface_energy_J_per_m2": 2.26, "interface_energy_with_no_reservoir_J_per_m2": 2.67, "values_are": "means over the cells", "cells_without_a_result": 0, "barrier_standard_error_eV": 0.14, "barrier_standard_error_is": "from the 0.14 eV by which such a contact's cells usually scatter", "chemical_potentials_against_the_elements_eV": {"Ga": -0.45, "As": -0.45, "V": -0.92, "B": -0.92}, "cells": [{"contact_face": "(010)", "contact_strains_percent": [1.1, -1.4], "area_angstrom2": 80.4, "formula": "As47B72Ga40V73", "electron_barrier_eV": 0.65, "hole_barrier_eV": 0.58, "interface_energy_J_per_m2": 2.26, "rough_electron_barriers_at_the_semiconductors_upper_and_lower_faces_from_the_field_in_its_middle_eV": [0.75, 0.55], "k_mesh": [4, 4, 1], "largest_force_eV_per_angstrom": 0.116, "relaxation_settled": true, "thickest_mixed_layer_angstrom": 0.0, "contact_atoms": 145, "contact_atoms_over_3.6_angstrom_from_the_semiconductors": 97, "structure_from_the_learned_potential": {"lattice_angstrom": [[4.01, 8.019, 0.0], [-8.019, 4.01, 0.0], [0.686, -4.965, 41.215]], "species": ["V", "V", "V", "V", "V", "V", "V", "V", "V", "B", "B", "B", "B", "B", "B", "B", "B", "B", "B", "B", "B", "B", "B", "B", "B", "B", "B", "V", "V", "V", "V", "V", "V", "V", "V", "V", "As", "V", "As", "As", "As", "As", "As", "Ga", "Ga", "Ga", "Ga", "Ga", "As", "As", "As", "As", "As", "Ga", "Ga", "Ga", "Ga", "Ga", "As", "As", "As", "As", "As", "Ga", "Ga", "Ga", "Ga", "Ga", "As", "As", "As", "As", "As", "Ga", "Ga", "Ga", "Ga", "Ga", "As", "As", "As", "As", "As", "Ga", "Ga", "Ga", "Ga", "Ga", "As", "As", "As", "As", "As", "Ga", "Ga", "Ga", "Ga", "Ga", "As", "As", "As", "As", "As", "Ga", "Ga", "Ga", "Ga", "Ga", "As", "As", "As", "As", "As", "Ga", "Ga", "Ga", "Ga", "Ga", "As", "As", "As", "As", "As", "As", "V", "V", "V", "V", "V", "V", "V", "V", "V", "B", "B", "B", "B", "B", "B", "B", "B", "B", "B", "B", "B", "B", "B", "B", "B", "B", "B", "V", "V", "V", "V", "V", "V", "V", "V", "V", "V", "V", "V", "V", "V", "V", "V", "V", "V", "B", "B", "B", "B", "B", "B", "B", "B", "B", "B", "B", "B", "B", "B", "B", "B", "B", "B", "V", "V", "V", "V", "V", "V", "V", "V", "V", "V", "V", "V", "V", "V", "V", "V", "V", "V", "B", "B", "B", "B", "B", "B", "B", "B", "B", "B", "B", "B", "B", "B", "B", "B", "B", "B", "V", "V", "V", "V", "V", "V", "V", "V", "V"], "cartesian_positions_angstrom": [[-2.157, 6.024, -15.957], [-0.819, 8.688, -15.956], [-3.502, 10.026, -15.95], [-0.821, 2.018, -15.947], [-3.497, 3.349, -15.945], [-4.831, 7.364, -15.939], [1.85, 7.352, -15.937], [0.508, 4.686, -15.934], [-6.177, 4.695, -15.933], [-1.506, 10.706, -15.262], [-4.156, 5.35, -15.256], [1.201, 9.349, -15.253], [-0.17, 6.694, -15.251], [-2.818, 8.02, -15.247], [-1.492, 4.02, -15.241], [3.847, 8.03, -15.236], [2.529, 5.336, -15.232], [1.166, 2.704, -15.227], [-2.157, 9.354, -14.358], [-2.152, 2.684, -14.346], [3.183, 6.678, -14.336], [-3.468, 6.687, -14.334], [0.503, 1.36, -14.332], [-0.855, 5.357, -14.318], [0.518, 8.019, -14.276], [-4.84, 4.015, -14.27], [1.849, 4.025, -14.252], [-0.156, 10.039, -13.645], [1.151, 6.023, -13.614], [-5.475, 6.02, -13.611], [-2.868, 4.699, -13.55], [-2.849, 11.362, -13.534], [-1.469, 7.35, -13.528], [2.554, 8.716, -13.513], [-4.115, 8.668, -13.507], [-0.188, 3.375, -13.476], [3.029, 6.599, -12.08], [-4.871, 3.904, -12.054], [-2.364, 2.682, -12.037], [-1.951, 9.456, -12.037], [-7.285, 5.412, -11.983], [-3.866, 6.354, -11.641], [-0.155, 5.583, -11.571], [-1.995, 6.028, -10.001], [1.733, 6.046, -9.969], [-5.846, 5.891, -9.96], [-1.283, 9.996, -9.66], [-2.797, 2.103, -9.658], [-5.995, 7.986, -8.65], [1.972, 8.043, -8.57], [-1.951, 7.975, -8.507], [-2.046, 4.082, -8.48], [-5.991, 3.983, -8.463], [-4.015, 8.024, -7.148], [0.031, 3.983, -7.143], [3.97, 8.016, -7.12], [0.032, 7.966, -7.052], [-4.007, 4.062, -7.006], [-4.007, 1.993, -5.672], [-4.016, 6.068, -5.651], [-4.02, 10.016, -5.706], [-0.001, 1.999, -5.698], [0.015, 5.964, -5.67], [2.005, 6.015, -4.253], [-2.005, 2.005, -4.253], [-2.005, 6.015, -4.253], [-2.005, 10.024, -4.253], [-6.015, 6.015, -4.253], [2.005, 8.019, -2.835], [-2.005, 4.01, -2.835], [-2.005, 8.019, -2.835], [-6.015, 4.01, -2.835], [2.005, 4.01, -2.835], [-4.01, 8.019, -1.418], [4.01, 8.019, -1.418], [0.0, 4.01, -1.418], [0.0, 8.019, -1.418], [-4.01, 4.01, -1.418], [-4.01, 10.024, 0.0], [0.0, 2.005, 0.0], [0.0, 6.015, 0.0], [-4.01, 2.005, 0.0], [-4.01, 6.015, 0.0], [-2.005, 6.015, 1.418], [-2.005, 10.024, 1.418], [-6.015, 6.015, 1.418], [2.005, 6.015, 1.418], [-2.005, 2.005, 1.418], [-2.005, 8.019, 2.835], [-6.015, 4.01, 2.835], [2.005, 4.01, 2.835], [2.005, 8.019, 2.835], [-2.005, 4.01, 2.835], [0.0, 4.01, 4.253], [0.0, 8.019, 4.253], [-4.01, 4.01, 4.253], [-4.01, 8.019, 4.253], [0.0, 0.0, 4.253], [0.052, 6.039, 5.645], [-4.036, 1.99, 5.702], [-3.969, 6.025, 5.689], [-3.999, 10.023, 5.712], [-0.079, 1.98, 5.64], [-6.078, 5.965, 6.962], [-1.888, 6.133, 7.089], [2.007, 6.065, 7.123], [-2.05, 1.931, 7.137], [-2.011, 9.985, 7.173], [-1.998, 4.049, 8.38], [-6.04, 7.956, 8.362], [-6.061, 4.042, 8.502], [-1.84, 8.059, 8.706], [1.921, 7.985, 8.716], [-4.007, 7.226, 9.464], [-3.995, 4.757, 9.556], [-0.026, 3.827, 9.733], [0.001, 0.1, 9.986], [0.131, 8.056, 10.578], [-0.599, 2.135, 11.524], [0.614, 5.254, 11.696], [-3.719, 3.638, 11.752], [-3.386, 10.466, 11.758], [-2.128, 6.455, 11.781], [-4.868, 7.589, 11.8], [-2.783, 1.726, 13.15], [-1.489, 4.374, 13.164], [-0.112, 7.131, 13.179], [2.572, 5.701, 13.215], [-0.105, 0.384, 13.23], [1.169, 3.052, 13.236], [-2.838, 8.416, 13.241], [-4.151, 5.703, 13.286], [-5.506, 3.06, 13.301], [1.894, 7.743, 13.898], [-0.802, 9.089, 13.929], [-6.162, 5.058, 13.947], [-2.129, 6.4, 13.96], [0.531, 5.07, 13.974], [-0.818, 2.394, 13.996], [-3.471, 3.713, 14.008], [-4.82, 7.732, 14.02], [-3.487, 10.416, 14.025], [1.21, 6.412, 14.869], [-1.476, 1.053, 14.885], [-0.15, 3.738, 14.889], [-1.463, 7.746, 14.888], [-2.79, 5.054, 14.896], [-4.13, 2.377, 14.904], [-4.15, 9.071, 14.921], [-5.497, 6.394, 14.924], [-6.826, 3.736, 14.94], [0.542, 8.408, 15.583], [-0.798, 5.739, 15.587], [-3.471, 7.063, 15.6], [3.196, 7.075, 15.603], [1.858, 4.401, 15.604], [-2.137, 3.056, 15.608], [0.523, 1.727, 15.61], [-4.813, 4.39, 15.612], [-2.135, 9.74, 15.612], [-1.468, 7.739, 17.241], [1.2, 6.406, 17.238], [-4.148, 9.075, 17.254], [-2.805, 5.065, 17.246], [-0.138, 3.732, 17.246], [-5.484, 6.403, 17.252], [-4.144, 2.39, 17.249], [-1.474, 1.056, 17.246], [-6.821, 3.729, 17.256], [-0.804, 5.735, 17.924], [1.866, 4.398, 17.928], [-3.476, 7.07, 17.927], [-2.141, 3.06, 17.93], [0.53, 1.725, 17.932], [-4.813, 4.396, 17.932], [0.533, 8.406, 17.925], [3.203, 7.071, 17.93], [-2.14, 9.743, 17.931], [-0.135, 7.07, 18.928], [2.534, 5.735, 18.931], [-2.808, 8.405, 18.93], [-1.472, 4.398, 18.931], [1.199, 3.062, 18.932], [-4.144, 5.734, 18.932], [-2.809, 1.723, 18.932], [-0.138, 0.388, 18.934], [-5.481, 3.06, 18.934], [0.532, 5.067, 19.612], [-4.814, 7.739, 19.613], [-2.14, 6.403, 19.612], [-0.805, 2.394, 19.613], [-6.151, 5.066, 19.614], [-3.477, 3.73, 19.613], [1.867, 7.739, 19.612], [-3.478, 10.412, 19.614], [-0.804, 9.075, 19.613], [-0.137, 7.072, 21.26], [2.536, 5.735, 21.259], [-2.809, 8.408, 21.26], [-1.473, 4.399, 21.258], [1.201, 3.062, 21.259], [-4.146, 5.735, 21.26], [-2.811, 1.725, 21.259], [-0.136, 0.388, 21.259], [-5.483, 3.062, 21.261], [0.531, 5.067, 21.939], [-4.815, 7.739, 21.941], [-2.142, 6.404, 21.942], [-0.804, 2.393, 21.937], [-6.151, 5.066, 21.94], [-3.48, 3.73, 21.941], [1.867, 7.739, 21.939], [-3.478, 10.412, 21.942], [-0.807, 9.076, 21.941], [1.2, 6.402, 22.944], [-4.146, 9.076, 22.944], [-1.474, 7.741, 22.947], [-0.136, 3.73, 22.94], [-5.482, 6.402, 22.944], [-2.811, 5.067, 22.944], [-1.473, 1.056, 22.939], [-6.819, 3.73, 22.945], [-4.147, 2.393, 22.945], [1.868, 4.399, 23.623], [-3.479, 7.072, 23.626], [-0.806, 5.734, 23.623], [0.534, 1.724, 23.623], [-4.817, 4.399, 23.63], [-2.142, 3.062, 23.618], [3.204, 7.072, 23.621], [-2.14, 9.746, 23.63], [0.529, 8.41, 23.625]]}, "structure_relaxed_in_r2scan": {"lattice_angstrom": [[4.01, 8.019, 0.0], [-8.019, 4.01, 0.0], [0.69, -4.968, 41.227]], "species": ["V", "V", "V", "V", "V", "V", "V", "V", "V", "B", "B", "B", "B", "B", "B", "B", "B", "B", "B", "B", "B", "B", "B", "B", "B", "B", "B", "V", "V", "V", "V", "V", "V", "V", "V", "V", "As", "V", "As", "As", "As", "As", "As", "Ga", "Ga", "Ga", "Ga", "Ga", "As", "As", "As", "As", "As", "Ga", "Ga", "Ga", "Ga", "Ga", "As", "As", "As", "As", "As", "Ga", "Ga", "Ga", "Ga", "Ga", "As", "As", "As", "As", "As", "Ga", "Ga", "Ga", "Ga", "Ga", "As", "As", "As", "As", "As", "Ga", "Ga", "Ga", "Ga", "Ga", "As", "As", "As", "As", "As", "Ga", "Ga", "Ga", "Ga", "Ga", "As", "As", "As", "As", "As", "Ga", "Ga", "Ga", "Ga", "Ga", "As", "As", "As", "As", "As", "Ga", "Ga", "Ga", "Ga", "Ga", "As", "As", "As", "As", "As", "As", "V", "V", "V", "V", "V", "V", "V", "V", "V", "B", "B", "B", "B", "B", "B", "B", "B", "B", "B", "B", "B", "B", "B", "B", "B", "B", "B", "V", "V", "V", "V", "V", "V", "V", "V", "V", "V", "V", "V", "V", "V", "V", "V", "V", "V", "B", "B", "B", "B", "B", "B", "B", "B", "B", "B", "B", "B", "B", "B", "B", "B", "B", "B", "V", "V", "V", "V", "V", "V", "V", "V", "V", "V", "V", "V", "V", "V", "V", "V", "V", "V", "B", "B", "B", "B", "B", "B", "B", "B", "B", "B", "B", "B", "B", "B", "B", "B", "B", "B", "V", "V", "V", "V", "V", "V", "V", "V", "V"], "cartesian_positions_angstrom": [[-2.161, 6.024, -15.957], [-0.823, 8.688, -15.965], [-3.502, 10.032, -15.975], [-0.828, 2.016, -15.97], [-3.504, 3.35, -15.969], [-4.838, 7.364, -15.947], [1.851, 7.356, -15.954], [0.506, 4.688, -15.938], [-6.177, 4.692, -15.962], [-1.503, 10.704, -15.287], [-4.165, 5.356, -15.269], [1.194, 9.35, -15.27], [-0.167, 6.69, -15.242], [-2.828, 8.026, -15.259], [-1.494, 4.024, -15.25], [3.847, 8.035, -15.263], [2.528, 5.338, -15.248], [1.165, 2.704, -15.24], [-2.166, 9.359, -14.374], [-2.158, 2.686, -14.378], [3.18, 6.68, -14.357], [-3.468, 6.692, -14.317], [0.504, 1.361, -14.353], [-0.858, 5.356, -14.286], [0.52, 8.013, -14.296], [-4.848, 4.017, -14.307], [1.845, 4.032, -14.272], [-0.155, 10.046, -13.643], [1.177, 6.019, -13.612], [-5.479, 6.024, -13.607], [-2.893, 4.672, -13.559], [-2.844, 11.363, -13.549], [-1.473, 7.358, -13.522], [2.557, 8.727, -13.528], [-4.13, 8.688, -13.512], [-0.195, 3.357, -13.472], [3.016, 6.611, -12.075], [-4.917, 3.91, -12.05], [-2.356, 2.662, -12.031], [-1.957, 9.44, -12.04], [-7.254, 5.409, -11.981], [-3.903, 6.296, -11.589], [-0.081, 5.615, -11.551], [-1.962, 6.027, -10.026], [1.775, 6.064, -9.939], [-5.823, 5.891, -9.925], [-1.273, 9.985, -9.664], [-2.798, 2.102, -9.671], [-5.994, 7.991, -8.609], [1.968, 8.058, -8.527], [-1.954, 7.966, -8.494], [-2.047, 4.091, -8.48], [-6.006, 3.971, -8.44], [-4.011, 8.018, -7.134], [0.016, 3.99, -7.137], [3.971, 8.023, -7.1], [0.022, 7.962, -7.035], [-4.009, 4.068, -7.007], [-4.008, 1.999, -5.665], [-4.016, 6.066, -5.638], [-4.017, 10.018, -5.694], [-0.003, 2.006, -5.686], [0.012, 5.963, -5.655], [2.005, 6.015, -4.253], [-2.005, 2.005, -4.253], [-2.005, 6.015, -4.253], [-2.005, 10.024, -4.253], [-6.015, 6.015, -4.253], [2.005, 8.019, -2.835], [-2.005, 4.01, -2.835], [-2.005, 8.019, -2.835], [-6.015, 4.01, -2.835], [2.005, 4.01, -2.835], [-4.01, 8.019, -1.418], [4.01, 8.019, -1.418], [0.0, 4.01, -1.418], [0.0, 8.019, -1.418], [-4.01, 4.01, -1.418], [-4.01, 10.024, 0.0], [0.0, 2.005, 0.0], [0.0, 6.015, 0.0], [-4.01, 2.005, 0.0], [-4.01, 6.015, 0.0], [-2.005, 6.015, 1.418], [-2.005, 10.024, 1.418], [-6.015, 6.015, 1.418], [2.005, 6.015, 1.418], [-2.005, 2.005, 1.418], [-2.005, 8.019, 2.835], [-6.015, 4.01, 2.835], [2.005, 4.01, 2.835], [2.005, 8.019, 2.835], [-2.005, 4.01, 2.835], [0.0, 4.01, 4.253], [0.0, 8.019, 4.253], [-4.01, 4.01, 4.253], [-4.01, 8.019, 4.253], [0.0, 0.0, 4.253], [0.048, 6.035, 5.63], [-4.034, 1.992, 5.686], [-3.961, 6.027, 5.677], [-3.999, 10.023, 5.701], [-0.08, 1.983, 5.629], [-6.073, 5.965, 6.942], [-1.886, 6.139, 7.09], [1.999, 6.05, 7.108], [-2.048, 1.92, 7.128], [-2.005, 9.965, 7.16], [-1.983, 4.045, 8.359], [-6.056, 7.951, 8.348], [-6.02, 4.033, 8.452], [-1.815, 8.056, 8.7], [1.911, 7.973, 8.674], [-3.997, 7.262, 9.458], [-3.971, 4.785, 9.55], [-0.033, 3.828, 9.755], [0.021, 0.082, 9.892], [0.22, 8.194, 10.649], [-0.528, 2.034, 11.463], [0.613, 5.267, 11.695], [-3.716, 3.651, 11.74], [-3.418, 10.492, 11.722], [-2.109, 6.476, 11.774], [-4.85, 7.603, 11.775], [-2.771, 1.746, 13.108], [-1.498, 4.389, 13.206], [-0.115, 7.126, 13.179], [2.58, 5.711, 13.211], [-0.116, 0.371, 13.24], [1.166, 3.052, 13.225], [-2.836, 8.438, 13.239], [-4.172, 5.696, 13.29], [-5.513, 3.032, 13.268], [1.894, 7.748, 13.909], [-0.803, 9.09, 13.932], [-6.164, 5.042, 13.964], [-2.145, 6.4, 13.98], [0.53, 5.068, 13.986], [-0.828, 2.404, 13.986], [-3.477, 3.708, 14.01], [-4.826, 7.735, 14.027], [-3.492, 10.418, 14.026], [1.209, 6.411, 14.881], [-1.483, 1.058, 14.885], [-0.151, 3.736, 14.909], [-1.471, 7.747, 14.894], [-2.804, 5.058, 14.916], [-4.139, 2.377, 14.902], [-4.153, 9.072, 14.938], [-5.504, 6.39, 14.925], [-6.825, 3.731, 14.944], [0.536, 8.405, 15.586], [-0.804, 5.742, 15.596], [-3.48, 7.061, 15.614], [3.194, 7.075, 15.62], [1.855, 4.398, 15.615], [-2.144, 3.056, 15.617], [0.515, 1.721, 15.608], [-4.817, 4.386, 15.623], [-2.138, 9.739, 15.625], [-1.472, 7.738, 17.248], [1.199, 6.405, 17.246], [-4.151, 9.074, 17.265], [-2.809, 5.064, 17.258], [-0.142, 3.732, 17.254], [-5.486, 6.4, 17.26], [-4.148, 2.387, 17.255], [-1.477, 1.057, 17.247], [-6.821, 3.73, 17.259], [-0.806, 5.735, 17.93], [1.864, 4.398, 17.935], [-3.479, 7.07, 17.936], [-2.144, 3.059, 17.936], [0.526, 1.724, 17.936], [-4.814, 4.395, 17.939], [0.531, 8.406, 17.93], [3.202, 7.072, 17.938], [-2.143, 9.743, 17.94], [-0.138, 7.071, 18.936], [2.532, 5.735, 18.938], [-2.808, 8.405, 18.938], [-1.475, 4.397, 18.938], [1.196, 3.06, 18.939], [-4.148, 5.733, 18.94], [-2.811, 1.723, 18.938], [-0.14, 0.388, 18.94], [-5.484, 3.06, 18.94], [0.53, 5.064, 19.616], [-4.817, 7.74, 19.618], [-2.143, 6.401, 19.617], [-0.808, 2.392, 19.622], [-6.153, 5.064, 19.621], [-3.478, 3.729, 19.623], [1.867, 7.74, 19.619], [-3.48, 10.411, 19.621], [-0.805, 9.076, 19.618], [-0.137, 7.072, 21.26], [2.536, 5.735, 21.258], [-2.811, 8.407, 21.259], [-1.475, 4.394, 21.257], [1.197, 3.058, 21.261], [-4.148, 5.732, 21.26], [-2.81, 1.726, 21.258], [-0.138, 0.386, 21.26], [-5.484, 3.061, 21.262], [0.53, 5.066, 21.936], [-4.816, 7.738, 21.938], [-2.142, 6.403, 21.936], [-0.804, 2.392, 21.941], [-6.153, 5.065, 21.943], [-3.48, 3.728, 21.942], [1.865, 7.739, 21.939], [-3.478, 10.412, 21.942], [-0.806, 9.077, 21.94], [1.198, 6.402, 22.941], [-4.147, 9.076, 22.94], [-1.474, 7.74, 22.943], [-0.138, 3.728, 22.94], [-5.485, 6.4, 22.944], [-2.811, 5.065, 22.938], [-1.474, 1.056, 22.942], [-6.821, 3.73, 22.948], [-4.148, 2.392, 22.947], [1.868, 4.397, 23.616], [-3.479, 7.071, 23.617], [-0.807, 5.735, 23.619], [0.531, 1.723, 23.634], [-4.815, 4.396, 23.632], [-2.142, 3.06, 23.626], [3.203, 7.071, 23.618], [-2.144, 9.744, 23.627], [0.529, 8.405, 23.628]]}}], "notes_on_the_results": {"notes": ["in cell 1 the two interfaces together are rich in the semiconductor's anions, as the search could choose among a face's endings and add atoms; a real contact with fewer to draw on could have another barrier", "the search could add or remove atoms at the chemical potentials given, as if from a reservoir, and the interface energy includes what that gained; had the two crystals been their only source, with pure elements left over, the same cells would give 2.67 J/m², or less if those elements reacted in turn", "the calculated gap is 0.2 to 0.4 eV narrower than the measured one"]}, "run_times": ["structure search with the learned potential PET-MAD, 8 runs (118 to 261 atoms): 536 to 1,286 s each on 16 vCPUs (AMD EPYC, Intel Xeon).", "r²SCAN relaxation in our DFT code (232 atoms): 330 s on 16 vCPUs (AMD EPYC).", "r²SCAN single point in our DFT code (232 atoms): 930 s on 60 vCPUs (Intel Xeon)."]}